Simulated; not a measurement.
{"formula": "CoPO4", "space_group": "P2_1/c", "property": "band gap", "method": {"name": "HSE06, without phonons or spin–orbit coupling", "program": "dft", "known_error": "In our tests on 44 magnetic insulators of 3d metals, HSE06 missed the measured gap, mostly an edge of absorption, by 0.7 eV on average, and was usually too wide."}, "notes": ["Whether the gap is direct is judged in the zone of the magnetic cell, which is twice as large as the crystal's primitive cell and folds its bands.", "Excitations within a partly filled d shell can absorb light far below this gap.", "The remaining notes are on the crystal's structure and ground state.", "r²SCAN+U can choose the wrong magnetic order, or give one to a crystal that really has none."], "caution": "The crystal's structure or ground state is in some doubt; see the notes after the results.", "structure": {"cell": {"a": 5.179, "b": 8.903, "c": 8.058, "beta": 116.86}, "sites": [["Co", "4e", 0.2178, 0.2047, 0.5179], ["P", "4e", 0.1519, 0.579, 0.7899], ["O", "4e", 0.0949, 0.6386, 0.9486], ["O", "4e", 0.2042, 0.0916, 0.3133], ["O", "4e", 0.1008, 0.1103, 0.9019], ["O", "4e", 0.425, 0.6581, 0.8002]], "relaxed_in": "r²SCAN+U (U = 2.3 eV on Co)", "starting_structure": "a calculated one from the Materials Project"}, "values": {"band_gap_eV": 3.0, "gap_type": "direct", "least_direct_gap_eV": 3.0, "sizes_of_the_largest_moments_within_atomic_spheres_μB": {"Co": 2.97, "O": 0.14}}, "measured": ["Measured on CoPO4 (Pnma): ordered moment 3.1 μB (for Co, neutron powder diffraction)."], "ground_state": {"method": "r²SCAN+U", "program": "dft", "energy_above_hull_meV_per_atom": 72, "band_gap_eV": 1.6, "magnetic_order": "antiferromagnetic"}, "notes_on_the_results": {"notes": ["The remaining notes are on the crystal's structure and ground state.", "The crystal's relaxation moved far from the starting structure.", "Started from a learned potential's guess instead, DFT relaxes the crystal into another form, with space group P2_1/c and 16.09 Å³ per atom, which is 4 meV per atom lower.", "Another structure of this formula, one from the Materials Project in space group Cmcm, lies 57 meV per atom below the crystal.", "Another structure of this formula, one from the Materials Project in space group Pnma, lies 50 meV per atom below the crystal."]}, "run_times": {"this_property": ["HSE06 single point with band energies (48 atoms, 12 k-points, bands at 8 k-points, spin-polarised): 1.8 min on 32 vCPUs (Intel Xeon)."]}}